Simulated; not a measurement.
{"defect": "a vacancy of O", "passivant": "F", "place": "0.4 Å into the amorphous In₃GaZn₂O₈ from interface 1, amorphous In₃GaZn₂O₈ under amorphous Al₂O₃", "stack": "amorphous Al₂O₃ on amorphous In₃GaZn₂O₈", "series": ["the passivants of one O vacancy (at O216, a vacancy of O) in a stack of amorphous Al₂O₃ on amorphous In₃GaZn₂O₈, by the passivant", "F at the O vacancy of amorphous In₃GaZn₂O₈ in a stack of amorphous Al₂O₃ on amorphous In₃GaZn₂O₈, by its depth at interface 1, amorphous In₃GaZn₂O₈ under amorphous Al₂O₃", "F, at the vacancy that O216 leaves in a stack of amorphous Al₂O₃ on amorphous InGa₃Zn₂O₈, and in stacks made from the same glass, by the channel's share of In among In and Ga"], "model": "The clean cell has 270 atoms and is 11.0 × 11.0 Å in the plane. It repeats 15 Å of amorphous In₃GaZn₂O₈ and 12 Å of amorphous Al₂O₃, with no vacuum. The periodic stack has 15 Å of amorphous In₃GaZn₂O₈ and 12 Å of amorphous Al₂O₃, with two abrupt interfaces and no hydrogen. Both glasses were melted and quenched together, with walls to keep their cations from mixing, on the learned potential NEP89, and then annealed on the learned potential PET-MAD, while a restraint kept the layers from polarising along the normal. This one was chosen from 8 that r²SCAN relaxed, by their energies, gaps, built-in fields and odd coordinations. It was quenched as InGaZnO₄, and In then replaced half of the Ga, evenly in depth and on the sites with more neighbours. r²SCAN aged it by keeping whichever of 882 local disturbances lowered it, and relaxed its atoms and its period at a fixed area. The glass rearranged on that replacement, with atoms moving by up to 2.1 Å, so a site may have other neighbours than in the InGaZnO₄ stack. It is one model of many possible local structures.", "method": "Plane-wave PAW DFT in our DFT code, with waves that fade out about a cutoff of 510 eV and end at 561, the one k-point (¼, ¼, ¼) and 0.01 eV of Gaussian smearing. The meta-GGA r²SCAN and the screened hybrid HSE06 each relaxed all the atoms, at a fixed lattice. The learned potential PET-MAD, which knows no charge, relaxed 52 starts of the bare defect and 46 with the passivant, and proposed their forms. Rough neutral single points, and then the relaxed states' orbitals, suggested which charges could be stable with the Fermi level between about -0.1 and 3.9 eV on HSE06's scale below. No charge past ±4 was tried, nor past ±2 in a cell that differs from the clean one only by an O atom or an added H. r²SCAN relaxed the likeliest forms, and any that were built by rule, with the charge +2, +1 or 0 when bare and +1 or 0 with the passivant. In each charge that the bare defect or the passivated one held, it also relaxed any new form among the lowest two that another learned potential found from those forms and 32 or more distortions. For the bare and the passivated defect that search had two rounds, whose starts and forms are counted together, repeats included. The second had more and other distortions, and handed up to twice as many forms to r²SCAN. In the end, in the model of the images, one Gaussian and its dipole were replaced, unless that gave a lower energy, by three Gaussian charges of either sign, at the defect's centre and 4 Å above and below it, which add up to its own and are fitted to the far atoms' potential. The forms were then ranked again. HSE06 relaxed the lowest of them, and further starts. Each charge's lowest state was then solved again with a free spin and a search for lower electronic states. A charge counts only if it stays at the defect, and its periodic images are removed by this study's own solution of Komsa and Pasquarello's model for layered dielectrics. The single points are only of the charges that HSE06 holds. So small a cell can't show a shallow level. A layer's band edges are calculated apart, in the same functional on a k-mesh, and lined up by the potential at its inner atoms. They are the bulk material's, and lack a thin layer's confinement, though a monolayer's are those of the lone sheet. A crystal's have r²SCAN's shift from spin–orbit coupling, which nothing else has, and a glass's lie in the tails of its bands. No energy has vibrations or temperature.", "known_errors": "Against 10 measured activation energies of H₂'s reaction with dangling bonds and of the H's loss, with zero-point terms, HSE06 was 0.35 eV off on average (16% of their size). That missed our marks, but beat predicting no change between like cases. The others' mean misses were: HISS 0.36 eV (17%), r²SCAN 0.39 eV (18%). At the Si and Ge of a channel, its barriers counted from H₂ in the gas were on average 0.33 eV too low (21%), and its energies to free an H atom 0.48 eV too high (18%). Some of the measured barriers count from H₂ dissolved in the oxide, which could move that first error by 0.1 eV (6%) either way. Those are all in Si, SiGe, SiC or SiO₂, and no other material's, passivant's or step's energy was checked. r²SCAN's anharmonic X–H stretches were on average 2.6% from 12 measured ones, some of them on free surfaces. That failed our check, as it did no better between like cases than predicting no change. Against 10 measured levels of dangling bonds at Si and SiC under SiO₂, HSE06 was 0.58 eV off on average (28% of the gap). That failed our check, as it did no better between like cases than predicting no change. On Si its +1/0 levels were on average 0.31 eV too low (28%), and its 0/−1 levels 0.13 eV too high (12%). On SiC those of a C adatom over a second-layer C, which may not be the measured centre, were 2.01 eV too high (62%). Against 46 measured levels of main-group defects in bulk crystals, placed in the middle of such stacks' channels, HSE06 gave a value for 43, and was 0.13 eV off on average (7% of the gap). That missed our marks, but beat predicting no change between like cases. Against 24 measured levels of transition metals placed likewise, HSE06 was 0.18 eV off on average (13% of the gap). That passed our check. Against 9 measured levels in insulators, which are less surely assigned, HSE06 gave a value for 7, and was 0.54 eV off on average (8% of the insulator's calculated gap), mostly too low. That missed our marks, but beat predicting no change between like cases. Against 36 measured valence offsets at insulators, HSE06 was 0.73 eV off on average (36% of their size), mostly too low. That missed our marks, but beat predicting no change between like cases. HSE06's isotropic hyperfine couplings were a median of 22% from 9 measured ones. That missed our marks, but beat predicting no change between like cases. A 4×4 k-mesh moved r²SCAN's formation energies of seven defects by up to 0.03 eV (about 1%) in a stack on Si that is 12 Å wide, and a Si vacancy's by 0.18 eV (about 5%) in one of 11 Å. The search for forms had one round unless the method says two, and it can miss a lower one, above all in a glass. After one round, a harder search put some charge over 0.1 eV lower in r²SCAN in 18 of 70 random defects, by 0.55 eV on average (19% of those formation energies) and up to 1.3. After two, a third round did so in 8 of 50 others, by 0.47 eV on average (23% of those formation energies) and up to 1.0. A state with fewer than two unpaired electrons had our DFT code's light search for lower electronic states, and its standard one lowered none of 180 such states. In 139 defects, VASP's r²SCAN levels on the same structures differed by 0.02 eV on average (0.8% of the first layer's HSE06 gap). In 73 cases drawn at random, a wider search from another seed found a passivated form over 0.1 eV lower in r²SCAN for 21, by up to 3.44 eV (74% of its binding energy). In 69 cases, VASP's r²SCAN binding energy on the same structures differed by 0.03 eV on average (0.5%).", "notes": ["The lone interstitial: In HSE06's charge −1 it brings the new bonds In30–F271, Zn54–F271 and O134–Al171.", "In HSE06 the valence band of amorphous Al₂O₃ reaches into the gap of amorphous In₃GaZn₂O₈, to 0.17 eV, so a level or a Fermi level under that lies in that band.", "Bare: No vacancy was annealed. An ionic glass can close up around an ionised one, so charge +2 may reach lower forms, which would raise its levels. In two bulk cells of amorphous IGZO, anneals gained 0.5 to 0.9 eV, though much of that may have been the glass's own ageing.", "Bare: A level within about 1 eV of an edge of amorphous In₃GaZn₂O₈ may be that of a carrier which the glass traps by itself, beside the defect.", "Bare: At a level outside the gap of amorphous In₃GaZn₂O₈, one of the two charges would in time give its carrier to those bands. It stays at the defect here, since this thin cell's gap is wider or its own atoms hold it.", "With the passivant: Other charges were tried only in r²SCAN, which gave none that HSE06 took up. This cell can't show a shallow level."], "conventions": "Edges, levels and orbitals count from each functional's own valence edge of amorphous In₃GaZn₂O₈, where that layer comes nearest to the bare defect, though a lone interstitial inside that layer counts from the edge at its own place. A built-in field makes that edge vary with depth, which moves any energy that changes the charge. A binding energy is what it takes to remove the passivant, and a reaction energy is negative where passivation gives energy off. An energy at an edge or at mid-gap has the Fermi level there in amorphous In₃GaZn₂O₈, and each defect in its lowest held charge. Atoms keep their numbers in the clean stack, added ones follow those, and z runs across the layers. Each near atom is at its periodic image nearest the defect, so a bond may cross the cell's edge. An IAO charge is an atom's charge in our DFT code's intrinsic atomic orbitals.", "band_edges_eV": {"HSE06": {"amorphous In₃GaZn₂O₈": {"valence": 0.0, "conduction": 2.26}, "amorphous Al₂O₃": {"valence": 0.17, "conduction": 5.61}}, "HISS": {"amorphous In₃GaZn₂O₈": {"valence": 0.0, "conduction": 3.19}, "amorphous Al₂O₃": {"valence": 0.08, "conduction": 6.59}}, "TASK": {"amorphous In₃GaZn₂O₈": {"valence": 0.0, "conduction": 2.07}, "amorphous Al₂O₃": {"valence": 0.05, "conduction": 6.17}}, "r²SCAN": {"amorphous In₃GaZn₂O₈": {"valence": 0.0, "conduction": 1.18}, "amorphous Al₂O₃": {"valence": 0.16, "conduction": 4.53}}}, "binding_energy_eV": {"against a free F atom": {"with both in charge +1": {"HSE06": 6.18, "HISS": 6.53, "r²SCAN": 6.32}, "at the valence edge": {"HSE06": 2.43, "HISS": 2.14, "r²SCAN": 3.68}, "at mid-gap": {"HSE06": 3.57, "HISS": 3.73, "r²SCAN": 4.27}, "at the conduction edge": {"HSE06": 4.7, "HISS": 5.32, "r²SCAN": 4.86}}, "against interstitial F, as found at one place 5.9 Å into the amorphous In₃GaZn₂O₈": {"at the valence edge, where HSE06 gives that the charge −1": {"HSE06": 1.04, "r²SCAN": 1.02}, "at mid-gap, where HSE06 gives that the charge −1": {"HSE06": 1.04, "r²SCAN": 1.02}, "at the conduction edge, where HSE06 gives that the charge −1": {"HSE06": 1.04, "r²SCAN": 1.02}}}, "reaction_energy_at_mid-gap_eV": {"exchanging atoms with F₂ molecules": {"HSE06": -2.79, "HISS": -3.08, "r²SCAN": -3.41}, "from HF, giving off 1/2 H₂": {"HSE06": 0.12, "HISS": -0.04, "r²SCAN": -0.59}}, "effect on the gap of amorphous In₃GaZn₂O₈": {"bare, it has the charge +2 across the gap, as a fixed charge or an ionised donor; with the passivant, it has the charge +1 across the gap, as a fixed charge or an ionised donor": ["HSE06", "HISS", "r²SCAN"]}, "lowest_held_charges_as_the_Fermi_level_rises_through_that_gap": {"bare": {"HSE06": ["+2"], "HISS": ["+2"], "TASK": ["+2", "0"], "r²SCAN": ["+2"]}, "passivated": {"HSE06": ["+1"], "HISS": ["+1"], "r²SCAN": ["+1"]}}, "charge_transition_levels_eV": {"bare": {"+2/+1, which are never the lowest together in HSE06": {"HSE06": 3.75, "HISS": 4.4, "TASK": 2.56, "r²SCAN": 2.64}, "+2/0": {"HSE06": 2.89, "HISS": 3.47, "TASK": 1.93, "r²SCAN": 1.91}, "+1/0, which are never the lowest together in HSE06": {"HSE06": 2.03, "HISS": 2.54, "TASK": 1.3, "r²SCAN": 1.19}}, "passivated": "No deep level was found."}, "agreement_of_the_functionals": {"spread_of_the_binding_energy_at_mid-gap": "0.70 eV, or 20% of HSE06's binding energy", "all_give_the_reaction_with_the_elements_one_sign": true, "all_give_one_effect_on_the_gap": true}, "bare_at_mid-gap_in_HSE06": [{"charge": "+2", "net_spin_moment_mu_B": 0, "atoms": [{"atom": "Ga11", "bonds_angstrom": {"O193": 1.805, "O106": 1.855, "O264": 1.858, "O101": 1.879}, "bond_angles_degrees": [84.4, 100.5, 107.8, 108.0, 117.8, 132.1], "iao_charge": 1.13, "iao_charge_in_the_clean_stack": 1.11}, {"atom": "Al179", "bonds_angstrom": {"O112": 1.741, "O106": 1.763, "O62": 1.804, "O134": 1.811}, "bond_angles_degrees": [88.2, 107.1, 110.0, 110.2, 114.4, 124.9], "iao_charge": 1.3, "iao_charge_in_the_clean_stack": 1.27}, {"atom": "Zn47", "bonds_angstrom": {"O246": 1.813, "O240": 2.046, "O226": 2.084, "O105": 2.211}, "bond_angles_degrees": [72.7, 86.8, 99.3, 107.9, 138.9, 143.9], "iao_charge": 1.53, "iao_charge_in_the_clean_stack": 1.53}, {"atom": "Zn44", "bonds_angstrom": {"O138": 1.884, "O193": 1.902, "O74": 2.063, "O104": 2.077}, "bond_angles_degrees": [89.2, 91.6, 97.3, 110.1, 114.6, 142.3], "iao_charge": 1.51, "iao_charge_in_the_clean_stack": 1.52}, {"atom": "O264", "bonds_angstrom": {"Ga11": 1.858, "Al178": 1.897, "In14": 2.088}, "bond_angles_degrees": [91.9, 119.5, 148.6], "iao_charge": -0.86, "iao_charge_in_the_clean_stack": -1.0}, {"atom": "Al141", "bonds_angstrom": {"O111": 1.805, "O233": 1.819, "O211": 1.832, "O108": 1.876, "O139": 2.224}, "iao_charge": 1.31, "iao_charge_in_the_clean_stack": 1.3}, {"atom": "O219", "bonds_angstrom": {"Al159": 1.84, "Al145": 1.851, "Al150": 1.881}, "bond_angles_degrees": [96.6, 114.5, 136.8], "iao_charge": -0.88, "iao_charge_in_the_clean_stack": -0.88}, {"atom": "Al150", "bonds_angstrom": {"O234": 1.787, "O270": 1.806, "O233": 1.833, "O236": 1.857, "O219": 1.881}, "iao_charge": 1.32, "iao_charge_in_the_clean_stack": 1.28}], "distances_across_the_defect_angstrom": {"Ga11–Al179": 3.36, "Ga11–Zn47": 4.31, "Al179–Zn47": 4.87}, "new_bonds_angstrom": {"Ga11–O264": 1.86, "Zn44–O104": 2.08, "Zn47–O105": 2.21, "O73–Al151": 1.93, "O115–Al182": 2.15, "Al178–O199": 1.96}, "broken_bonds_angstrom": {"Zn44–O264": 2.99, "Al141–O219": 2.4, "Al150–O199": 2.93, "Al151–O233": 2.62}, "largest_move_of_a_host_atom_angstrom": {"within 5 Å": 0.78, "beyond": 0.65}, "included_correction_for_periodic_images_eV": 0.35}], "passivated_in_HSE06": [{"charge": "+1", "net_spin_moment_mu_B": 0, "atoms": [{"atom": "F271", "bonds_angstrom": {"Al179": 1.945, "Zn47": 2.113}, "bond_angles_degrees": [153.5], "iao_charge": -0.6}, {"atom": "Zn44", "bonds_angstrom": {"O138": 1.887, "O193": 1.9, "O74": 2.075, "O104": 2.112}, "bond_angles_degrees": [89.2, 90.2, 95.8, 107.8, 111.8, 147.8], "iao_charge": 1.51, "iao_charge_in_the_clean_stack": 1.52}, {"atom": "O264", "bonds_angstrom": {"Al178": 1.783, "Ga11": 1.94, "In14": 2.125}, "bond_angles_degrees": [90.2, 111.9, 157.6], "iao_charge": -0.89, "iao_charge_in_the_clean_stack": -1.0}], "new_bonds_angstrom": {"Ga11–O264": 1.94, "Zn44–O104": 2.11, "Zn47–F271": 2.11, "Al179–F271": 1.94}, "broken_bonds_angstrom": {"Zn44–O264": 2.74}, "largest_move_of_a_host_atom_angstrom": {"within 5 Å": 0.56, "beyond": 0.15}, "included_correction_for_periodic_images_eV": 0.07, "near_atoms_angstrom": {"F271": [0.0, 0.0, 0.0], "Al179": [1.92, 0.31, 0.07], "Zn47": [-2.02, 0.57, 0.25], "Ga11": [0.4, -2.33, 0.08], "O106": [1.99, -1.46, 0.32], "O62": [1.56, 1.77, 1.12], "O112": [2.23, 0.64, -1.62], "O101": [-0.38, -2.25, 1.82], "Al192": [0.08, 2.03, 2.17], "O226": [-1.63, 1.92, 1.66], "O215": [0.06, 0.36, 3.0], "O246": [-2.73, 0.29, -1.4], "O193": [-0.3, -2.67, -1.55], "Al164": [-1.13, -0.95, 2.79], "O240": [-2.65, -0.29, 2.07], "O85": [-1.08, -0.56, -3.5], "Zn43": [0.31, -2.01, -3.25], "O264": [0.78, -4.16, 0.61], "Al178": [0.54, -3.72, 2.32], "Zn44": [-0.19, -4.52, -1.92], "O138": [0.44, 4.78, -1.4], "In14": [1.41, 4.82, 0.4], "O74": [-2.05, -5.36, -2.28], "O104": [0.31, -4.74, -3.97]}}], "higher_forms_with_the_passivant": {"charge +1": {"r²SCAN": [{"eV_higher": 0.06, "net_spin_moment_mu_B": 0, "new_bonds_angstrom": {"Ga11–O264": 2.12, "Ga11–F271": 2.09, "Zn44–O104": 2.26, "Zn47–O105": 2.24, "Zn47–O268": 2.19, "O105–Al153": 2.1, "Al170–O222": 2.22, "Al179–F271": 1.93}, "broken_bonds_angstrom": {"In40–O105": 3.23, "Zn44–O264": 2.38, "O97–Al187": 2.47, "Al165–O222": 2.75}}, {"eV_higher": 1.15, "net_spin_moment_mu_B": 0, "new_bonds_angstrom": {"Ga11–O264": 1.88, "Zn44–O104": 2.08, "Zn47–O101": 2.0, "O115–Al178": 1.88, "Al179–F271": 1.94, "Al192–F271": 1.92}, "broken_bonds_angstrom": {"Zn44–O264": 2.94, "Zn47–O226": 2.9, "O98–Al192": 2.48, "O101–Al178": 3.72}}]}}, "charges_tried_and_not_held_with_the_passivant": {"r²SCAN": {"0": "an electron lay in the stack's own empty states, wholly or in part"}}, "run_times": ["r²SCAN relaxation in our DFT code, 48 runs (269 to 271 atoms): 64 to 880 s each on 16 vCPUs (AMD EPYC, Intel Xeon).", "search of the defect's forms with the learned potential PET-MAD, 6 runs (269 to 271 atoms): 177 to 607 s each on 16 vCPUs (AMD EPYC, Intel Xeon).", "r²SCAN single point with a search for lower states in our DFT code, 6 runs (269 to 271 atoms): 127 to 345 s each on 16 vCPUs (AMD EPYC).", "r²SCAN rough single points on the proposed forms in our DFT code, 10 runs (269 to 271 atoms): 83 to 145 s each on 16 vCPUs (AMD EPYC, Intel Xeon).", "relaxations with a learned potential, and not DFT, 10 runs (269 to 271 atoms): 9 to 19 s each on one shared H100.", "HSE06 relaxation in our DFT code (270 atoms): 32 s on one H200.", "HSE06 single point with a search for lower states in our DFT code (270 atoms): 598 s on 32 vCPUs (AMD EPYC).", "HSE06 relaxation in our DFT code, 4 runs (269 to 271 atoms): 336 to 594 s each on 16 vCPUs (AMD EPYC).", "HSE06 relaxation in our DFT code (269 atoms): 533 s on 32 vCPUs (AMD EPYC).", "HSE06 single point with a search for lower states in our DFT code, 3 runs (269 to 271 atoms): 34 to 74 s each on one H200.", "HSE06 single point with a search for lower states in our DFT code, 2 runs (269 to 270 atoms): 43 s each on one H100.", "HISS single point with a search for lower states in our DFT code, 4 runs (269 to 270 atoms): 50 to 78 s each on one H200.", "HISS single point with a search for lower states in our DFT code (270 atoms): 909 s on 32 vCPUs (Intel Xeon).", "TASK single point with a search for lower states in our DFT code, 4 runs (269 to 270 atoms): 136 to 351 s each on 16 vCPUs (AMD EPYC)."]}